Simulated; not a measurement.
{"formula": "CsK2Au3", "space_group": "P4/mmm", "property": "Mössbauer parameters", "of": {"nucleus": "197Au"}, "method": {"name": "r²SCAN", "program": "dft", "known_error": "Those of linear gold(I) were 11 to 38% too small, and those of square-planar gold(III) up to 1.9 mm/s off, most of all where the measured one is near zero."}, "notes": ["Spin–orbit coupling is left out, which can move the gradients at and beside Au. In our tests it moved some heavy elements' by next to nothing, and Bi's in Bi₂Se₃ by over half.", "The line was fitted to shifts from −1.47 to +2.45 mm/s, so one outside that range may be further off.", "The remaining notes are on the crystal's structure and ground state.", "In an intermetallic compound, boride, carbide or silicide of a transition metal, the gap in r²SCAN can be too wide as well as too narrow."], "values": {"sites": {"Au1": {"isomer_shift_mm_per_s": null, "quadrupole_splitting_mm_per_s": -0.56, "Vzz_1e21_V_per_m2": -5.32, "asymmetry": 0, "Vzz_axis": "along c (towards a neighbouring Au)"}, "Au2": {"isomer_shift_mm_per_s": null, "quadrupole_splitting_mm_per_s": -0.2, "Vzz_1e21_V_per_m2": -1.85, "asymmetry": 0, "Vzz_axis": "along c (towards a neighbouring Au)"}}}, "structure": {"cell": {"a": 4.054, "c": 11.984}, "sites": [["Cs", "1a", 0, 0, 0], ["K", "2g", 0, 0, 0.3428], ["Au", "1d", 0.5, 0.5, 0.5], ["Au", "2h", 0.5, 0.5, 0.1941]], "relaxed_in": "r²SCAN", "starting_structure": "a calculated one from the Alexandria database"}, "ground_state": {"method": "r²SCAN", "program": "dft", "energy_above_hull_meV_per_atom": 29, "magnetic_order": "none"}, "notes_on_the_results": {"notes": ["The parameters are for atoms at rest. Velocities are for the γ ray of 77.3 keV. The splitting has the sign of eQVzz, for the ground level's tabulated quadrupole moment Q of +547 mb (Stone, IAEA, INDC(NDS)-0833, 2021). A site's number counts its element's sites in the structure's order.", "At Au1 the isomer shift comes out as +7.85 mm/s.", "At Au2 the isomer shift comes out as +8.21 mm/s.", "By Löwdin's projections in the DFT code, Au1's d orbitals hold 9.94 electrons, and dxy + dx²−y² − (dxz + dyz)/2 − dz² is 0.00, with z along the axis of Vzz; Au2's d orbitals hold 9.88 electrons, and dxy + dx²−y² − (dxz + dyz)/2 − dz² is +0.01, with z along the axis of Vzz. These counts move charge from anions to cations, so they compare only between sites with like neighbours, and to about 0.03 electron. A positive imbalance makes Vzz more positive, but uneven p orbitals, which aren't counted, often outweigh it.", "The isomer shift is against a source in Pt, from the density at the nucleus by a straight line that is fitted to the measured shifts of 12 sites. It misses those by nearly a fifth of their range, so the shift isn't given as a value."]}, "run_times": {"this_property": ["r²SCAN single point with electric field gradients (6 atoms, 196 k-points): 9 s on 4 vCPUs (Intel Xeon).", "r²SCAN single point (6 atoms, 196 k-points): 10 s on 4 vCPUs (Intel Xeon).", "Together these used 76 vCPU-seconds."]}}